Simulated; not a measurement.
{"formula": "NaRuP2O7", "space_group": "C2", "property": "band gap", "method": {"name": "HSE06, without phonons or spin–orbit coupling", "program": "dft", "known_error": "In our one test on a magnet of a 4d or 5d metal HSE06's gap was about 2 eV wider than the measured one, and in 44 magnetic insulators of 3d metals it missed by 0.7 eV on average."}, "notes": ["The least direct gap is taken within one spin.", "An atomic sphere holds only a third to three quarters of a 4d or 5d ion's spin.", "Coordinates of k are in the reciprocal axes of the conventional cell.", "The remaining notes are on the crystal's structure and ground state.", "r²SCAN can choose the wrong magnetic order, or give one to a crystal that really has none."], "caution": "Some of these results are doubtful; see the notes after them.", "structure": {"cell": {"a": 6.667, "b": 8.383, "c": 4.488, "beta": 101.25}, "sites": [["Na", "2a", 0, 0, 0], ["Ru", "2a", 0, 0.6191, 0], ["P", "4c", 0.2084, 0.2835, 0.4182], ["O", "2b", 0, 0.215, 0.5], ["O", "4c", 0.1388, 0.7966, 0.2816], ["O", "4c", 0.174, 0.4441, 0.2665], ["O", "4c", 0.2402, 0.6509, 0.7878]], "relaxed_in": "r²SCAN", "starting_structure": "a calculated one from the Open Quantum Materials Database"}, "values": {"band_gap_eV": 2.07, "gap_type": "indirect", "valence_top_at": "zone-boundary point k = (0, 1, 0.5)", "conduction_bottom_at": "zone-boundary point k = (0, 0, 0.5)", "least_direct_gap_eV": 2.35, "least_direct_gap_at": "zone-boundary point k = (0, 1, 0.5)", "sizes_of_the_largest_moments_within_atomic_spheres_μB": {"Ru": 0.65}}, "ground_state": {"method": "r²SCAN", "program": "dft", "energy_above_hull_meV_per_atom": 35, "band_gap_eV": 0.38, "magnetic_order": "ferromagnetic", "kind_of_order_is_decided_in_this_method": false}, "notes_on_the_results": {"notes": ["Both edges belong to the minority spin.", "HSE06 can hold up moments and open a false gap in a compound of a 4d or 5d metal that is really a metal, as many ruthenates and molybdates are.", "The remaining notes are on the crystal's structure and ground state.", "The magnetic order is undecided, since the lowest states are too close to rank with confidence.", "The gap depends on the order: in r²SCAN and on the same k-points, another state, with opposed spins and no net moment, has a gap that is 0.14 eV wider.", "The ground state leaves out spin–orbit coupling, which is strong on Ru, and can change or remove the moments, and with them the order and any gap."]}, "run_times": {"this_property": ["HSE06 single point with band energies (11 atoms, 60 k-points, bands at 4 k-points, spin-polarised): 26 s on 16 vCPUs (Intel Xeon)."]}}